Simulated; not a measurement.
{"formula": "C28H32N2O4S4", "space_group": "P-1", "property": "band gap", "method": {"name": "HSE06, without phonons or spin–orbit coupling, but for the values that name the coupling", "program": "dft", "known_error": "In our tests on crystals of molecules or rare-gas atoms, HSE06's gap was 2 to 4.6 eV narrower than our G₀W₀'s and 3.8 narrower than one measured band gap, though 0.3 above one edge of absorption."}, "notes": ["HSE06's band edges were sought on its k-mesh, at points where the ground state's bands lie at or near their edges, and where its own levels pointed to a narrower gap. So a place that symmetry doesn't fix is usually taken from those bands, and is only rough.", "Coordinates of k are in the reciprocal axes of the conventional cell."], "values": {"band_gap_eV": 4.52, "gap_type": "indirect, but nearly direct", "valence_top_at": "zone-boundary point k = (0.5, 0.5, 0)", "conduction_bottom_at": "near k = (0.49, 0.5, 0.5)", "least_direct_gap_eV": 4.53, "least_direct_gap_at": "zone-boundary point k = (0.5, 0, 0)", "band_gap_with_spin_orbit_eV": 4.52}, "structure": {"cell": {"a": 8.278, "b": 8.675, "c": 10.415, "alpha": 70.87, "beta": 67.74, "gamma": 76.7}, "sites": [["C", "2i", -0.0035, 0.0927, 0.2447], ["C", "2i", 0.0038, 0.0451, 0.1159], ["C", "2i", 0.0065, 0.1177, 0.871], ["C", "2i", 0.0122, 0.1622, 0.9855], ["C", "2i", 0.2785, 0.3913, 0.2425], ["C", "2i", 0.307, 0.1681, 0.1407], ["C", "2i", 0.3335, 0.5113, 0.2727], ["C", "2i", 0.3621, 0.951, 0.3916], ["C", "2i", 0.3613, 0.2447, 0.5975], ["C", "2i", 0.3933, 0.2891, 0.16], ["C", "2i", 0.3698, 0.5785, 0.8643], ["C", "2i", 0.4399, 0.7853, 0.4675], ["C", "2i", 0.4281, 0.6962, 0.8947], ["C", "2i", 0.5125, 0.524, 0.2185], ["H", "2i", 0.0107, 0.2104, 0.7706], ["H", "2i", 0.0212, 0.9826, 0.3274], ["H", "2i", 0.0222, 0.2894, 0.9725], ["H", "2i", 0.1354, 0.8469, 0.709], ["H", "2i", 0.2406, 0.5905, 0.3368], ["H", "2i", 0.2214, 0.9752, 0.4471], ["H", "2i", 0.2308, 0.5656, 0.9046], ["H", "2i", 0.2981, 0.1575, 0.5821], ["H", "2i", 0.3372, 0.1786, 0.0264], ["H", "2i", 0.3083, 0.3682, 0.5499], ["H", "2i", 0.3199, 0.2289, 0.7132], ["H", "2i", 0.3369, 0.7761, 0.9587], ["H", "2i", 0.3768, 0.687, 0.4681], ["H", "2i", 0.4042, 0.7823, 0.5809], ["H", "2i", 0.4278, 0.0497, 0.3867], ["H", "2i", 0.4373, 0.3868, 0.7587], ["O", "2i", 0.0039, 0.264, 0.4567], ["O", "2i", 0.0561, 0.5209, 0.7458], ["N", "2i", 0.1185, 0.2103, 0.2061], ["S", "2i", 0.0634, 0.3432, 0.3036], ["S", "2i", 0.3926, 0.955, 0.2081]], "relaxed_in": "r²SCAN+rVV10", "starting_structure": "a measured one from the Crystallography Open Database"}, "ground_state": {"method": "r²SCAN+rVV10", "program": "dft", "energy_above_hull_meV_per_atom": 188, "band_gap_eV": 3.63, "magnetic_order": "none"}, "notes_on_the_results": {"notes": ["Spin–orbit coupling doesn't change the gap in r²SCAN on this structure, and so is taken not to change HSE06's.", "The remaining notes are on the crystal's structure and ground state.", "Its volume ends 7% smaller than in the measured structure from which it began. The calculation leaves out thermal and zero-point expansion."]}, "run_times": {"this_property": ["HSE06 single point with band energies (70 atoms, 12 k-points, bands at 6 k-points): 44 s on 32 vCPUs (Intel Xeon).", "r²SCAN single point, 2 runs (70 atoms): 7 s (18 k-points) and 17 s (75 k-points) on 16 vCPUs (AMD EPYC).", "r²SCAN single point with band energies, 2 runs (70 atoms, 18 k-points): 57 s (bands at 46 k-points) and 60 s (bands at 78 k-points) on 16 vCPUs (Intel Xeon).", "r²SCAN+SOC single point with band energies (70 atoms, 18 k-points, with a search for the band edges over many further k-points): 49 s on 16 vCPUs (AMD EPYC).", "Together these used 74 vCPU-minutes.", "Of these, the runs added for a study of the band edges with spin–orbit coupling (methods run: r²SCAN, r²SCAN+SOC) used 51 vCPU-minutes.", "A calculation may also rest on runs that weren't added for it."]}}